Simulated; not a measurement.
{"series": "on α-cristobalite SiO₂(101) with 4.9 single silanols per nm²: first AlL₃ binds at O–H and loses L as HL; and in this step the radical NH₂ takes a hydrogen from the grafted group's L", "what_changes": "the ligand L", "about": "These values are gathered from the members' own records, and the series may have further members that aren't given here. A pair of members is compared in the methods that have both. The methods disagree on it if two put it in opposite orders, each by more than any stated margin, and it's otherwise too close to tell if one is within that margin. Signs are counted likewise. A percentage is null where the mean size is within the margin. Agreement between methods doesn't show that they're right.", "quantities": [{"quantity": "the barrier from the lowest earlier minimum on the surface to the saddle, in eV", "methods_and_checks": ["Plane-wave PAW DFT on slabs in VASP 6.6.1, with no zero-point terms. A learned potential proposed the structures, r²SCAN+rVV10 converged them, and any other method is a single point on those. This sort of step hasn't been checked against measurements. Where 17 of our saddles' energies from the gas were set against experiments, mostly for small molecules on silicon and metals, r²SCAN+rVV10 was off by 0.38 eV on average (70% of their mean size), and too low in 16. On the same structures the error was 0.30 eV (55%) in rev-vdW-DF2, 0.28 eV (51%) in RPBE. These checks, and any counts of repeated searches, are from calculations in our DFT code, another code. On our DFT code's structures for 81 cases, VASP's barriers and energies differed from that code's by a mean 0.016 eV in r²SCAN+rVV10 (1.4% of their mean size), by 0.009 eV or less in HSE06-D3(BJ) and RPBE (under 1%), and by 0.031 eV in rev-vdW-DF2 (3%). In the 38 quickest of 64 cases that were repeated whole, r²SCAN+rVV10's values differed by a median 0.013 eV (1%). But three of those searches ended with another path or site, and had values up to fourfold, or 1.5 eV, apart. RPBE has no dispersion term, so can put a state that dispersion binds, as it does a large adsorbed molecule, far too high. The methods' agreement is therefore also counted without it."], "members": [{"member": "Et", "note": "Its own record lists a doubt. Its radical was aimed by rule, with no wider search. It takes a hydrogen bond from an OH at the path's start and at its top saddle.", "r²SCAN+rVV10": 0.22, "HSE06-D3(BJ)": 0.33, "rev-vdW-DF2": 0.04, "RPBE": 0.16}, {"member": "Me", "note": "Its own record lists a doubt. Its radical was aimed by rule, with no wider search. It takes a hydrogen bond from an OH at the path's start and at its top saddle.", "HSE06-D3(BJ)": 0.22, "rev-vdW-DF2": 0.09, "RPBE": 0.17}]}, {"quantity": "the largest rise on the whole way from the reactants to the products, any desorption included, in eV", "methods_and_checks": ["Plane-wave PAW DFT on slabs in VASP 6.6.1, with no zero-point terms. A learned potential proposed the structures, r²SCAN+rVV10 converged them, and any other method is a single point on those. This sort of step hasn't been checked against measurements. Where 17 of our saddles' energies from the gas were set against experiments, mostly for small molecules on silicon and metals, r²SCAN+rVV10 was off by 0.38 eV on average (70% of their mean size), and too low in 16. On the same structures the error was 0.30 eV (55%) in rev-vdW-DF2, 0.28 eV (51%) in RPBE. These checks, and any counts of repeated searches, are from calculations in our DFT code, another code. On our DFT code's structures for 81 cases, VASP's barriers and energies differed from that code's by a mean 0.016 eV in r²SCAN+rVV10 (1.4% of their mean size), by 0.009 eV or less in HSE06-D3(BJ) and RPBE (under 1%), and by 0.031 eV in rev-vdW-DF2 (3%). In the 38 quickest of 64 cases that were repeated whole, r²SCAN+rVV10's values differed by a median 0.013 eV (1%). But three of those searches ended with another path or site, and had values up to fourfold, or 1.5 eV, apart. RPBE has no dispersion term, so can put a state that dispersion binds, as it does a large adsorbed molecule, far too high. The methods' agreement is therefore also counted without it."], "members": [{"member": "Et", "note": "Its own record lists a doubt. Its radical was aimed by rule, with no wider search. It takes a hydrogen bond from an OH at the path's start and at its top saddle.", "r²SCAN+rVV10": 0.75, "HSE06-D3(BJ)": 0.74, "rev-vdW-DF2": 0.76, "RPBE": 0.46}, {"member": "Me", "note": "Its own record lists a doubt. Its radical was aimed by rule, with no wider search. It takes a hydrogen bond from an OH at the path's start and at its top saddle.", "r²SCAN+rVV10": 0.35, "HSE06-D3(BJ)": 0.34, "rev-vdW-DF2": 0.32, "RPBE": 0.17}], "agreement": {"margin": 0.03, "all methods but RPBE": {"on_each_member's_sign": {"agree": 2, "disagree": 0}, "on_each_pair's_order": {"agree": 1, "disagree": 0}}, "all methods": {"on_each_member's_sign": {"agree": 2, "disagree": 0}, "on_each_pair's_order": {"agree": 1, "disagree": 0}}, "HSE06-D3(BJ) against r²SCAN+rVV10": {"on_each_member's_sign": {"agree": 2, "disagree": 0}, "on_each_pair's_order": {"agree": 1, "disagree": 0}, "mean_difference": -0.01, "mean_absolute_difference_as_percent_of_the_mean_size": 1.8, "mean_absolute_difference_in_changes_between_members_as_percent_of_their_mean_size": 0.0}, "rev-vdW-DF2 against r²SCAN+rVV10": {"on_each_member's_sign": {"agree": 2, "disagree": 0}, "on_each_pair's_order": {"agree": 1, "disagree": 0}, "mean_difference": -0.01, "mean_absolute_difference_as_percent_of_the_mean_size": 3.6, "mean_absolute_difference_in_changes_between_members_as_percent_of_their_mean_size": 10.0}, "RPBE against r²SCAN+rVV10": {"on_each_member's_sign": {"agree": 2, "disagree": 0}, "on_each_pair's_order": {"agree": 1, "disagree": 0}, "mean_difference": -0.235, "mean_absolute_difference_as_percent_of_the_mean_size": 42.7, "mean_absolute_difference_in_changes_between_members_as_percent_of_their_mean_size": 27.5}}}, {"quantity": "the saddle's energy from the gas, in eV", "methods_and_checks": ["Plane-wave PAW DFT on slabs in VASP 6.6.1, with no zero-point terms. A learned potential proposed the structures, r²SCAN+rVV10 converged them, and any other method is a single point on those. This sort of step hasn't been checked against measurements. Where 17 of our saddles' energies from the gas were set against experiments, mostly for small molecules on silicon and metals, r²SCAN+rVV10 was off by 0.38 eV on average (70% of their mean size), and too low in 16. On the same structures the error was 0.30 eV (55%) in rev-vdW-DF2, 0.28 eV (51%) in RPBE. These checks, and any counts of repeated searches, are from calculations in our DFT code, another code. On our DFT code's structures for 81 cases, VASP's barriers and energies differed from that code's by a mean 0.016 eV in r²SCAN+rVV10 (1.4% of their mean size), by 0.009 eV or less in HSE06-D3(BJ) and RPBE (under 1%), and by 0.031 eV in rev-vdW-DF2 (3%). In the 38 quickest of 64 cases that were repeated whole, r²SCAN+rVV10's values differed by a median 0.013 eV (1%). But three of those searches ended with another path or site, and had values up to fourfold, or 1.5 eV, apart. RPBE has no dispersion term, so can put a state that dispersion binds, as it does a large adsorbed molecule, far too high. The methods' agreement is therefore also counted without it."], "members": [{"member": "Et", "note": "Its own record lists a doubt. Its radical was aimed by rule, with no wider search. It takes a hydrogen bond from an OH at the path's start and at its top saddle.", "r²SCAN+rVV10": -0.37, "HSE06-D3(BJ)": -0.25, "rev-vdW-DF2": -0.53, "RPBE": -0.16}, {"member": "Me", "note": "Its own record lists a doubt. Its radical was aimed by rule, with no wider search. It takes a hydrogen bond from an OH at the path's start and at its top saddle.", "HSE06-D3(BJ)": -0.1, "rev-vdW-DF2": -0.35, "RPBE": -0.01}]}, {"quantity": "the adsorption energy, in eV", "methods_and_checks": ["Plane-wave PAW DFT on slabs in VASP 6.6.1, with no zero-point terms. A learned potential proposed the structures, r²SCAN+rVV10 converged them, and any other method is a single point on those. This sort of step hasn't been checked against measurements. Where 17 of our saddles' energies from the gas were set against experiments, mostly for small molecules on silicon and metals, r²SCAN+rVV10 was off by 0.38 eV on average (70% of their mean size), and too low in 16. On the same structures the error was 0.30 eV (55%) in rev-vdW-DF2, 0.28 eV (51%) in RPBE. These checks, and any counts of repeated searches, are from calculations in our DFT code, another code. On our DFT code's structures for 81 cases, VASP's barriers and energies differed from that code's by a mean 0.016 eV in r²SCAN+rVV10 (1.4% of their mean size), by 0.009 eV or less in HSE06-D3(BJ) and RPBE (under 1%), and by 0.031 eV in rev-vdW-DF2 (3%). In the 38 quickest of 64 cases that were repeated whole, r²SCAN+rVV10's values differed by a median 0.013 eV (1%). But three of those searches ended with another path or site, and had values up to fourfold, or 1.5 eV, apart. RPBE has no dispersion term, so can put a state that dispersion binds, as it does a large adsorbed molecule, far too high. The methods' agreement is therefore also counted without it."], "members": [{"member": "Et", "note": "Its own record lists a doubt. Its radical was aimed by rule, with no wider search. It takes a hydrogen bond from an OH at the path's start and at its top saddle.", "r²SCAN+rVV10": -0.59, "HSE06-D3(BJ)": -0.58, "rev-vdW-DF2": -0.57, "RPBE": -0.32}, {"member": "Me", "note": "Its own record lists a doubt. Its radical was aimed by rule, with no wider search. It takes a hydrogen bond from an OH at the path's start and at its top saddle.", "HSE06-D3(BJ)": -0.32, "rev-vdW-DF2": -0.43, "RPBE": -0.18}]}, {"quantity": "the reaction energy, in eV", "methods_and_checks": ["Plane-wave PAW DFT on slabs in VASP 6.6.1, with no zero-point terms. A learned potential proposed the structures, r²SCAN+rVV10 converged them, and any other method is a single point on those. This sort of step hasn't been checked against measurements. Where 17 of our saddles' energies from the gas were set against experiments, mostly for small molecules on silicon and metals, r²SCAN+rVV10 was off by 0.38 eV on average (70% of their mean size), and too low in 16. On the same structures the error was 0.30 eV (55%) in rev-vdW-DF2, 0.28 eV (51%) in RPBE. These checks, and any counts of repeated searches, are from calculations in our DFT code, another code. On our DFT code's structures for 81 cases, VASP's barriers and energies differed from that code's by a mean 0.016 eV in r²SCAN+rVV10 (1.4% of their mean size), by 0.009 eV or less in HSE06-D3(BJ) and RPBE (under 1%), and by 0.031 eV in rev-vdW-DF2 (3%). In the 38 quickest of 64 cases that were repeated whole, r²SCAN+rVV10's values differed by a median 0.013 eV (1%). But three of those searches ended with another path or site, and had values up to fourfold, or 1.5 eV, apart. RPBE has no dispersion term, so can put a state that dispersion binds, as it does a large adsorbed molecule, far too high. The methods' agreement is therefore also counted without it."], "members": [{"member": "Et", "note": "Its own record lists a doubt. Its radical was aimed by rule, with no wider search. It takes a hydrogen bond from an OH at the path's start and at its top saddle.", "r²SCAN+rVV10": -0.56, "HSE06-D3(BJ)": -0.53, "rev-vdW-DF2": -0.6, "RPBE": -0.54}, {"member": "Me", "note": "Its own record lists a doubt. Its radical was aimed by rule, with no wider search. It takes a hydrogen bond from an OH at the path's start and at its top saddle.", "r²SCAN+rVV10": -0.43, "HSE06-D3(BJ)": -0.43, "rev-vdW-DF2": -0.48, "RPBE": -0.48}], "agreement": {"margin": 0.03, "all methods but RPBE": {"on_each_member's_sign": {"agree": 2, "disagree": 0}, "on_each_pair's_order": {"agree": 1, "disagree": 0}}, "all methods": {"on_each_member's_sign": {"agree": 2, "disagree": 0}, "on_each_pair's_order": {"agree": 1, "disagree": 0}}, "HSE06-D3(BJ) against r²SCAN+rVV10": {"on_each_member's_sign": {"agree": 2, "disagree": 0}, "on_each_pair's_order": {"agree": 1, "disagree": 0}, "mean_difference": 0.015, "mean_absolute_difference_as_percent_of_the_mean_size": 3.0, "mean_absolute_difference_in_changes_between_members_as_percent_of_their_mean_size": 23.1}, "rev-vdW-DF2 against r²SCAN+rVV10": {"on_each_member's_sign": {"agree": 2, "disagree": 0}, "on_each_pair's_order": {"agree": 1, "disagree": 0}, "mean_difference": -0.045, "mean_absolute_difference_as_percent_of_the_mean_size": 9.1, "mean_absolute_difference_in_changes_between_members_as_percent_of_their_mean_size": 7.7}, "RPBE against r²SCAN+rVV10": {"on_each_member's_sign": {"agree": 2, "disagree": 0}, "on_each_pair's_order": {"agree": 1, "disagree": 0}, "mean_difference": -0.015, "mean_absolute_difference_as_percent_of_the_mean_size": 7.1, "mean_absolute_difference_in_changes_between_members_as_percent_of_their_mean_size": 53.8}}}]}